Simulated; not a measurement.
{"formula": "C36H26S4", "space_group": "P-1", "property": "spin–orbit splittings at the band edges", "method": {"name": "r²SCAN with spin–orbit coupling", "program": "dft", "known_error": "In our tests on 11 semiconductors with no atom heavier than tellurium, r²SCAN's split-off energies were typically 5% under the measured ones (in Carrier and Wei, arXiv:cond-mat/0403409), while its gaps are usually too narrow, and its spin splittings have had only one test against measurement (Sakano et al., arXiv:1205.3005)."}, "notes": ["The bands, and so the gap, were made self-consistent with spin–orbit coupling, with no atom moved.", "The crystal has an inversion, which with time reversal keeps every level twofold, so no band's spins are split.", "Coordinates of k are in the reciprocal axes of the conventional cell."], "caution": "The crystal's structure or ground state is in some doubt; see the notes after the results.", "structure": {"cell": {"a": 7.269, "b": 8.911, "c": 11.006, "alpha": 101.33, "beta": 95.06, "gamma": 108.63}, "sites": [["C", "2i", -0.0008, 0.2386, 0.0149], ["C", "2i", 0.0699, 0.4733, 0.713], ["C", "2i", 0.0859, 0.619, 0.385], ["C", "2i", 0.0935, 0.1583, 0.2131], ["C", "2i", 0.1301, 0.1836, 0.0952], ["C", "2i", 0.2227, 0.1166, 0.2899], ["C", "2i", 0.2328, 0.5592, 0.4249], ["C", "2i", 0.2403, 0.4586, 0.7681], ["C", "2i", 0.2961, 0.1582, 0.0535], ["C", "2i", 0.33, 0.3398, 0.7535], ["C", "2i", 0.3409, 0.8113, 0.5704], ["C", "2i", 0.3688, 0.6615, 0.5262], ["C", "2i", 0.391, 0.0957, 0.2493], ["C", "2i", 0.4294, 0.7724, 0.1992], ["C", "2i", 0.4238, 0.1146, 0.129], ["C", "2i", 0.4373, 0.0921, 0.7107], ["C", "2i", 0.4579, 0.9392, 0.6712], ["C", "2i", 0.4875, 0.6383, 0.1765], ["H", "2i", 0.0188, 0.8224, 0.0839], ["H", "2i", 0.0385, 0.8296, 0.7536], ["H", "2i", 0.0618, 0.3701, 0.0224], ["H", "2i", 0.0541, 0.5893, 0.7526], ["H", "2i", 0.1459, 0.7864, 0.9572], ["H", "2i", 0.1922, 0.1004, 0.382], ["H", "2i", 0.2316, 0.44, 0.3782], ["H", "2i", 0.2928, 0.7761, 0.1549], ["H", "2i", 0.3295, 0.5663, 0.8402], ["H", "2i", 0.3255, 0.1731, 0.9609], ["H", "2i", 0.4038, 0.5234, 0.1108], ["H", "2i", 0.4471, 0.9036, 0.9045], ["H", "2i", 0.4878, 0.6324, 0.57], ["S", "2i", 0.1314, 0.8125, 0.4796], ["S", "2i", 0.2388, 0.1445, 0.6553]], "relaxed_in": "r²SCAN+rVV10", "starting_structure": "a measured one from the Crystallography Open Database"}, "values": {"r²SCAN_gap_without_the_coupling_eV": 1.11, "r²SCAN_gap_with_the_coupling_eV": 1.11, "valence_top_at": "zone-boundary point k = (0, 0.5, −0.5)", "conduction_bottom_at": "zone-boundary point k = (0, 0.5, 0)", "valence_spin_splitting_meV": 0, "valence_spin_splitting_coefficient_α_eV_Å": 0, "conduction_spin_splitting_meV": 0, "conduction_spin_splitting_coefficient_α_eV_Å": 0}, "ground_state": {"method": "r²SCAN+rVV10", "program": "dft", "energy_above_hull_meV_per_atom": 181, "magnetic_order": "none"}, "notes_on_the_results": {"notes": ["Without the coupling, neither edge is a threefold level that lies clear of the other bands, so no split-off energy is given.", "The remaining notes are on the crystal's structure and ground state.", "In our tests on crystals of molecules, so narrow a gap in r²SCAN+rVV10 was typically 25 to 40% narrower than HSE06's, which may itself be too narrow."]}, "run_times": {"this_property": ["r²SCAN single point, 2 runs (66 atoms): 15 s (18 k-points) and 43 s (60 k-points) on 16 vCPUs (Intel Xeon).", "r²SCAN single point with band energies, 2 runs (66 atoms, 18 k-points): 23 s (bands at 22 k-points) and 49 s (bands at 77 k-points) on 16 vCPUs (Intel Xeon).", "r²SCAN+SOC single point with band energies (66 atoms, 18 k-points, with a search for the band edges over many further k-points): 19 s on 16 vCPUs (AMD EPYC).", "Together these used 40 vCPU-minutes."]}}